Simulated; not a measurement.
{"formula": "Rb6AuBr5", "space_group": "C2/m", "property": "relaxed structure and formation energy", "method": {"name": "r²SCAN+rVV10", "program": "our DFT code"}, "notes": ["A learned potential took the relaxation's first steps, and DFT finished it. No distortion of lower symmetry was looked for, except any that an order of spins or orbitals brings, so the crystal may be unstable against one.", "The values with spin–orbit coupling rest on a further run, with no atom moved. All the others leave it out. In our tests on six compounds, our DFT code and VASP differed by 0.01 eV per atom on average in the coupling's effect on the formation energy.", "The hull is built from a list of measured and predicted phases of these elements, in the same method. Most of those were relaxed by a learned potential and then loosely by DFT, which in a few left the potential's cell as it was.", "In our tests the cohesive energies of 22 transition metals missed by 0.4 eV per atom on average, and a compound carries its elements' errors in proportion.", "A label such as Rb1 counts that element's sites, in the structure's order.", "The formation energy is relative to bcc Rb, fcc Au and solid Br₂.", "Our list of phases has no other structure of this formula, so none was compared.", "In our tests on compounds of Rh, Ir, Pd, Pt or Au with oxygen or a halogen, the gap in r²SCAN+rVV10 was typically 30 to 50% narrower than HSE06's, which may itself be too wide.", "With spin–orbit coupling a gap in r²SCAN+rVV10 is usually too narrow, so it needn't be nearer the real one than the gap without."], "values": {"formation_energy_eV_per_atom": -1.674, "energy_above_hull_meV_per_atom": 23, "cohesive_energy_eV_per_atom": 3.02, "band_gap_eV": 4.2, "gap_is_direct": true, "least_direct_gap_eV": 4.2, "density_g_per_cm3": 3.82, "volume_Å3_per_atom": 40.16, "magnetic_order": "none", "formation_energy_with_spin_orbit_eV_per_atom": -1.66, "band_gap_with_spin_orbit_eV": 4.1, "least_direct_gap_with_spin_orbit_eV": 4.1, "dimensions_of_bonding": 3, "is_polar": false, "nearest_neighbours_Å": {"Rb–Br": 3.41, "Rb–Au": 3.44}, "neighbours": {"Rb1": "5 Br (1 at 3.41 and 4 at 3.42 Å) and 1 Au at 3.44 Å", "Rb2": "5 Br (3 at 3.42 and 2 at 3.43 Å) and 1 Au at 3.44 Å", "Au": "6 Rb at 3.44 Å [octahedron]", "Br1": "6 Rb (2 at 3.41 and 4 at 3.43 Å)", "Br2": "6 Rb at 3.42 Å", "Br3": "6 Rb (4 at 3.42 and 2 at 3.43 Å)"}, "lowest_mixture_of_other_formulas": [{"formula": "RbBr", "space_group": "Pm-3m", "share_of_atoms": 0.833, "formation_energy_eV_per_atom": -1.985, "structure_is_from": "the Materials Project"}, {"formula": "RbAu", "space_group": "Cmcm", "share_of_atoms": 0.167, "formation_energy_eV_per_atom": -0.26, "structure_is_from": "Alexandria"}], "energy_above_that_mixture_meV_per_atom": 23}, "structure": {"cell": {"a": 8.389, "b": 14.529, "c": 8.388, "beta": 109.47}, "sites": [["Rb", "4i", 0.2512, 0, 0.7492], ["Rb", "8j", 0.249, 0.3326, 0.7493], ["Au", "2a", 0, 0, 0], ["Br", "2d", 0, 0.5, 0.5], ["Br", "4g", 0, 0.3333, 0], ["Br", "4h", 0, 0.1662, 0.5]], "relaxed_in": "r²SCAN+rVV10", "before_relaxation": {"source": "a calculated one from the Alexandria database", "space_group": "C2/m", "cell": {"a": 8.608, "b": 14.908, "c": 8.61, "beta": 109.44}, "sites": [["Rb", "4i", 0.2525, 0, 0.7485], ["Rb", "8j", 0.248, 0.3317, 0.7484], ["Au", "2a", 0, 0, 0], ["Br", "2d", 0, 0.5, 0.5], ["Br", "4g", 0, 0.3333, 0], ["Br", "4h", 0, 0.166, 0.5]]}}, "notes_on_the_results": {"notes": ["The RbBr in the mixture lies 3 meV per atom below its usual form, which is in space group Fm-3m (COD 9009737).", "The RbAu in the mixture lies 20 meV per atom below a measured form, which is in space group Pm-3m (COD 1517938).", "The relaxed crystal is itself among the listed phases, one from Alexandria.", "No moments survive from a start with parallel spins.", "The band gap is direct, at the zone-boundary point k = (0, 0, 0.5). The valence bands are as high at a point near k = (0.57, 0.02, 0.15), to within 0.01 eV. Here k is in the reciprocal axes of the conventional cell."], "on_the_method": {"known_error": "On compounds with a large volume per atom in our tests, it missed measured formation enthalpies by 0.06 eV per atom and volumes by 1.7% on average. Its competing phases and elements may have used any of our builds. Put on one zero, their energies agreed within 0.13 meV per atom in nine of ten, but about one magnetic run in fifty ended in another state."}}, "run_times": {"relaxation_and_ground_state": ["The learned potential PET-MAD, first guess at the structure, which DFT may not use (12 atoms): 20 s on 4 vCPUs (AMD EPYC).", "Our DFT code, r²SCAN+rVV10 single point, 2 runs (12 atoms): 6 s (18 k-points) and 19 s (3×3×3 k-mesh, spin-polarised) on 4 vCPUs.", "Our DFT code, r²SCAN+rVV10 relaxation, 2 runs (12 atoms): 12 s (3×3×3 k-mesh, 5 steps) and 13 s (100 k-points, 2 steps) on 16 vCPUs (Intel Xeon).", "Our DFT code, r²SCAN+rVV10 single point with band energies, 3 runs (12 atoms, 3×3×3 k-mesh): from 8 s (bands at 17 k-points) to 17 s (bands at 51 k-points) on 16 vCPUs (Intel Xeon), summing to 35 s.", "Our DFT code, r²SCAN+rVV10+SOC single point with band energies, 2 runs (12 atoms, 18 k-points): 11 s (bands at 11 k-points) and 13 s (with a search for the band edges over many further k-points) on 16 vCPUs (Intel Xeon).", "Together these used 25 vCPU-minutes."]}}